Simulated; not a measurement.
{"formula": "Sr2Pt3Ge5", "space_group": "Ibam", "property": "orbital make-up of the electronic states", "method": {"name": "r²SCAN, with Löwdin's projections of the states", "program": "our DFT code", "known_error": "In our tests on 61 crystals, our DFT code and VASP agreed within 0.05 eV on a centre and 1 point on a share nine times in ten, but another choice of orbitals often changes a share by 10 to 60% of itself, and typically moves a centre by 0.1 eV, or by 0.3 for an early metal's d and 0.7 for a metal's p."}, "notes": ["Our DFT code projects the states on free atoms' orbitals, made orthogonal by Löwdin's method, and our own script averages over energy, so counts and shares are approximate.", "A shell's centre is the mean energy of the middle 80% of its filled states, over all its element's atoms, and its marks are the means around their 10% and 90% points. Its count includes its share of the bonds, so a formally empty shell has one too.", "Energies are from the Fermi level, and states are counted down to −12 eV, or −17 for Ge 4s and Ge 4p. A shell may have gaps between its marks, so its centre is a mean and needn't be a level. Weight in a distant band can pull a mark far out, and the centre too.", "Densities of states are of both spins, and are converged to about 5%, except beside narrow peaks and in dips. Those at the Fermi level are averaged over about 0.1 eV, so beside a steep edge they take in its tail.", "The rest of the states lies in shells that aren't named, such as most elements' outer s, or in no orbital, as between the atoms. Most metals' empty p shells aren't projected on, so their neighbours' counts and shares take in part of that weight.", "The empty d shell of Sr is projected on for the shares, and not for the counts.", "The d shell of Sr is wide enough to take in part of the neighbours' states, so its weight at the Fermi level can be too high.", "These states are calculated without spin–orbit coupling, which would split Pt 5d."], "structure": {"cell": {"a": 10.369, "b": 12.212, "c": 6.258}, "sites": [["Sr", "8j", 0.2353, 0.3695, 0], ["Pt", "4a", 0, 0, 0.25], ["Pt", "8j", 0.1116, 0.635, 0], ["Ge", "4b", 0.5, 0, 0.25], ["Ge", "8g", 0, 0.2331, 0.25], ["Ge", "8j", 0.1498, 0.1069, 0]], "relaxed_in": "r²SCAN", "starting_structure": "a calculated one from the Alexandria database"}, "values": {"filled_shells": {"Pt 5d": {"electrons_per_atom": 9.0, "centre_eV": -3.84, "lower_mark_eV": -5.7, "upper_mark_eV": -1.9}, "Ge 4s": {"electrons_per_atom": 1.5, "centre_eV": -8.73, "lower_mark_eV": -11.4, "upper_mark_eV": -2.4}, "Ge 4p": {"electrons_per_atom": 2.9, "centre_eV": -3.53, "lower_mark_eV": -7.4, "upper_mark_eV": -0.6}}, "states_at_the_fermi_level_per_eV_per_atom": 0.33, "mean_states_per_eV_per_atom_in_ranges_from_the_fermi_level": {"−1.5 to 0 eV": 0.44, "−0.3 to 0 eV": 0.37, "0 to 0.3 eV": 0.31, "0 to 1.5 eV": 0.29}, "shares_at_the_fermi_level_percent": {"Ge 4p": 47, "Pt 5d": 21, "Sr 4d": 16, "Ge 4s": 8, "the rest": 8}, "states_at_the_fermi_level_per_eV_per_atom_of_its_element": {"Sr 4d": 0.27, "Pt 5d": 0.23, "Ge 4s": 0.053, "Ge 4p": 0.31}}, "ground_state": {"method": "r²SCAN", "program": "our DFT code", "energy_above_hull_meV_per_atom": 2, "magnetic_order": "none"}, "notes_on_the_results": {"notes": ["Within 1.5 eV of the Fermi level the density of states, per eV and atom and averaged over about 0.1 eV, is highest (0.49) at −0.70 eV. Within 1.5 eV of the Fermi level it is lowest (0.22) at +1.30 eV."]}, "run_times": {"this_property": ["Our DFT code, r²SCAN single point with density of states, 2 runs (20 atoms, 7×7×7 k-mesh, 12×12×12 k-mesh for the density of states): 90 s to 1.8 min each on 16 vCPUs (AMD EPYC).", "Of these, the runs added for the analysis of the shells (methods run: r²SCAN) used 24 vCPU-minutes.", "Of these, the runs added for the analysis of the Fermi level (methods run: r²SCAN) used 28 vCPU-minutes.", "A calculation may also rest on runs that weren't added for it."]}}